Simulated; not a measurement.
{"formula": "Mn3Sn", "space_group": "P6_3/mmc", "property": "relaxed structure and ground state", "method": {"name": "vdW-DF-cx", "program": "VASP 6.6.1", "in_general": "The crystal is relaxed with density functional theory in VASP, a plane-wave PAW code, using vdW-DF-cx, a nonlocal van der Waals functional, with spin. DFT starts from a learned potential's guess (PET-MAD or PET-OMat) where that lies near the starting structure, and from the starting structure too where the guess goes far. A few collinear magnetic orders are tried wherever a moment survives, and the relaxation keeps the starting symmetry unless such an order lowers it. All this is at 0 K, for perfectly ordered crystals, without zero-point energy, spin–orbit coupling or a Hubbard U. VASP gives the energies, forces and stresses, and our own optimiser moves the atoms and the cell, with the stress corrected for the finite cutoff.", "caveats": ["This functional's exchange is a GGA's, which makes a magnetic insulator's gap far too narrow, or closes it. In our test rev-vdW-DF2 gave NiCl₂ 1.0 eV, where HSE06 gave 4.2.", "Real crystals have a little extra Mn on the Sn sites. This is the ideal Mn₃Sn."]}, "notes": ["This functional's exchange is a GGA's, which makes a magnetic insulator's gap far too narrow, or closes it. In our test rev-vdW-DF2 gave NiCl₂ 1.0 eV, where HSE06 gave 4.2."], "values": {"volume_Å3_per_atom": 13.69, "density_g_per_cm3": 8.6, "formation_energy_eV_per_atom": 0.087, "band_gap_eV": 0.0, "magnetic_order": "antiferromagnetic", "net_spin_moment_μB_per_formula_unit": 0.0, "largest_atomic_spin_moment_μB": 2.38}, "structure": {"cell": {"a": 5.415, "c": 4.312}, "sites": [["Mn", "6h", 0.8456, 0.6912, 0.25], ["Sn", "2c", "1/3", "2/3", 0.25]], "relaxed_in": "vdW-DF-cx", "starting_structure": "a measured one from the Crystallography Open Database", "before_relaxation": {"space_group": "P6_3/mmc", "cell": {"a": 5.67, "c": 4.53}, "sites": [["Mn", "6h", 0.833, 0.666, 0.25], ["Sn", "2c", "1/3", "2/3", 0.25]]}}, "measured": ["Measured at an unlisted temperature: a = 5.670 Å and c = 4.530 Å (Transactions of the Metallurgical Society of AIME 242, 1661, 1968; COD 1522909). The relaxed volume is 13.2% smaller. In the measured cell, the relaxed fractional coordinates put every atom within 0.13 Å of its measured place."], "notes_on_the_results": {"notes": ["Relaxed Mn₃Sn: space group P6_3/mmc, 8 atoms in the primitive cell, 13.69 Å³ per atom, 8.60 g/cm³", "Neighbours: Mn has 8 Mn (2 at 2.51, 4 at 2.60 and 2 at 2.91 Å) and 4 Sn (2 at 2.71 and 2 at 2.73 Å) [anticuboctahedron]. Sn has 12 Mn (6 at 2.71 and 6 at 2.73 Å) [anticuboctahedron]. The shortest Sn–Sn distance is 3.80 Å.", "DFT ends in this structure both from the starting structure and from a learned potential's guess.", "Formation energy: 0.087 eV per atom, from antiferromagnetic fcc Mn (space group Fm-3m, not its usual form) and white Sn (space group I4_1/amd; vdW-DF-cx puts this form 56 meV per atom lower than grey Sn).", "Magnetism: antiferromagnetic, with no net moment. Spins are parallel out to 2.51 Å, and opposed in all of the Mn–Mn pairs at 2.60 Å and in 2/3 at 2.91 Å. The moments within atomic spheres, whose radii are about 0.4 of each atom's shortest bond and so grow with it, are Mn ±2.38 and ±2.15 μB.", "This is the lowest state found from 20 collinear starts. On the structure relaxed from parallel spins, rougher runs with fewer k-points give the states these energies in meV per Mn, by the share of Mn–Mn pairs that are opposed: none at 2.44 Å, all at 2.55 Å and none at 2.93 Å, −39; this order (none at 2.44 Å, all at 2.55 Å and 2/3 at 2.93 Å), −32; none at 2.44 Å, half at 2.55 Å and none at 2.93 Å, −14.9; 1/3 at 2.44 Å, 1/3 at 2.55 Å and 1/3 at 2.93 Å, −10.8; parallel (1.7 μB on Mn), 0. With each relaxed and with the full k-points, this state lies 43 meV per Mn below parallel spins. The order that is lowest in the list ends 2.8 meV per Mn above this one. The list leaves out further states, from −7.4 up.", "This order strains the crystal by up to 0.2% and shifts atoms by up to 0.03 Å, which is averaged out in the structure above.", "Band gap (vdW-DF-cx): none, so it is a metal. The density of states at the Fermi level, averaged over about 0.1 eV, is 0.34 per eV per atom."]}, "run_times": {"this_calculation": ["VASP, vdW-DF-cx single point, 20 runs (8 atoms): from 45 s (80 k-points, spin-polarised, light settings) to 7.6 min (640 k-points, spin-polarised) on 16 vCPUs, summing to 55 min.", "VASP, vdW-DF-cx single point, 10 runs (16 atoms, spin-polarised): from 3.5 min (144 k-points, light settings) to 13 min (320 k-points) on 32 vCPUs, summing to 61 min.", "The learned potential PET-OMat, finite-difference Hessian to precondition DFT's relaxation, 8 runs: from 8 s (8 atoms) to 12 s (16 atoms) on 4 vCPUs (Intel Xeon), summing to 77 s.", "VASP, vdW-DF-cx relaxation, 6 runs (8 atoms, spin-polarised): from 2.5 min (80 k-points, 3 steps) to 18 min (252 k-points, 6 steps) on 16 vCPUs (AMD EPYC), summing to 58 min.", "VASP, vdW-DF-cx relaxation, 2 runs (16 atoms, 108 k-points, spin-polarised, 6 steps): 25 to 26 min each on 32 vCPUs.", "VASP, vdW-DF-cx single point with band energies (16 atoms, 320 k-points, bands at 120 k-points, spin-polarised): 26 min on 32 vCPUs (Intel Xeon).", "Together these used 104 vCPU-hours."]}}